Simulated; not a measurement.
{"formula": "LaAg(SeO4)2", "space_group": "P-1", "property": "electric field gradients and quadrupole couplings", "method": {"name": "r²SCAN", "program": "dft", "known_error": "In our tests on 74 crystals, 83 quadrupole couplings of various elements lay typically 10% from the measured ones, and within 25% four times in five, though small ones can be far off."}, "notes": ["The gradients are for atoms at rest. Vzz is the tensor's principal value of largest size. A coupling is the size of eQVzz/h, for the isotope's tabulated quadrupole moment Q (Stone, IAEA, INDC(NDS)-0833, 2021). A site's number counts its element's sites in the structure's order.", "The remaining notes are on the crystal's structure and ground state.", "r²SCAN puts Cu's and Ag's filled d levels too high, so such a compound's gap is typically 0.8 to 1.5 eV too narrow, and can close."], "caution": "Some of these results are doubtful; see the notes after them.", "values": {"sites": {"Ag": {"Vzz_1e21_V_per_m2": 5.98, "asymmetry": 0.28}, "La": {"Vzz_1e21_V_per_m2": 10.7, "asymmetry": 0.62, "Vzz_axis": "at 80° to its shortest bond (to O)", "isotope": "139La", "quadrupole_coupling_size_MHz": 53.2, "highest_NQR_line_MHz": 10.9}, "Se1": {"Vzz_1e21_V_per_m2": -3.23, "asymmetry": 0.94}, "Se2": {"Vzz_1e21_V_per_m2": 1.42, "asymmetry": 0.93}, "O1": {"Vzz_1e21_V_per_m2": 16.8, "asymmetry": 0.06, "isotope": "17O", "quadrupole_coupling_size_MHz": 10.4, "highest_NQR_line_MHz": 3.12}, "O2": {"Vzz_1e21_V_per_m2": 17.1, "asymmetry": 0.06, "isotope": "17O", "quadrupole_coupling_size_MHz": 10.6, "highest_NQR_line_MHz": 3.18}, "O3": {"Vzz_1e21_V_per_m2": 17.1, "asymmetry": 0.21, "isotope": "17O", "quadrupole_coupling_size_MHz": 10.6, "highest_NQR_line_MHz": 3.14}, "O4": {"Vzz_1e21_V_per_m2": 17.3, "asymmetry": 0.16, "isotope": "17O", "quadrupole_coupling_size_MHz": 10.7, "highest_NQR_line_MHz": 3.19}, "O5": {"Vzz_1e21_V_per_m2": 17.2, "asymmetry": 0.2, "isotope": "17O", "quadrupole_coupling_size_MHz": 10.6, "highest_NQR_line_MHz": 3.16}, "O6": {"Vzz_1e21_V_per_m2": 16.1, "asymmetry": 0.14, "isotope": "17O", "quadrupole_coupling_size_MHz": 9.95, "highest_NQR_line_MHz": 2.97}, "O7": {"Vzz_1e21_V_per_m2": 17.0, "asymmetry": 0.19, "isotope": "17O", "quadrupole_coupling_size_MHz": 10.5, "highest_NQR_line_MHz": 3.13}, "O8": {"Vzz_1e21_V_per_m2": 17.3, "asymmetry": 0.14, "isotope": "17O", "quadrupole_coupling_size_MHz": 10.7, "highest_NQR_line_MHz": 3.21}}}, "structure": {"cell": {"a": 6.705, "b": 7.208, "c": 7.427, "alpha": 81.65, "beta": 82.15, "gamma": 89.17}, "sites": [["Ag", "2i", 0.0681, 0.1872, 0.2106], ["La", "2i", 0.355, 0.6953, 0.3039], ["Se", "2i", 0.1346, 0.3141, 0.7151], ["Se", "2i", 0.4302, 0.7863, 0.7905], ["O", "2i", 0.0011, 0.8513, 0.3443], ["O", "2i", 0.0323, 0.5183, 0.2567], ["O", "2i", 0.2551, 0.2413, 0.89], ["O", "2i", 0.2831, 0.805, 0.9829], ["O", "2i", 0.2866, 0.7874, 0.627], ["O", "2i", 0.3211, 0.388, 0.5493], ["O", "2i", 0.4065, 0.0391, 0.2641], ["O", "2i", 0.4408, 0.4075, 0.1813]], "relaxed_in": "r²SCAN", "starting_structure": "a guess, made by putting other elements into another crystal's structure, and relaxing or resizing it with learned potentials"}, "ground_state": {"method": "r²SCAN", "program": "dft", "energy_above_hull_meV_per_atom": 0, "magnetic_order": "none"}, "notes_on_the_results": {"notes": ["Where the asymmetry is near 1, Vzz's sign and axis say little."]}, "run_times": {"this_property": ["r²SCAN single point with electric field gradients (24 atoms, 120 k-points): 19 s on 16 vCPUs (AMD EPYC)."]}}